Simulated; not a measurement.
{"material": "amorphous Ti₈₁Hf₁₁Bi₈ oxide", "nominal_atomic_percent": {"Bi": 2.7, "Hf": 3.72, "O": 66.22, "Ti": 27.36}, "how_its_cells_were_made": "The learned potential PET-MAD-S 1.6 cooled 6 melts of about 99 atoms (starting temperature 3000 to 3300 K) at 67 to 73 K/ps, with its pressure corrected to DFT's, to 45% of their starting temperature, and then to 300 K in a few ps. VASP, in r²SCAN+rVV10 without spin, then relaxed each glass's atoms and volume at 0 K. Springs kept the hot anions from pairing. So fast a quench leaves more disorder than a real glass has, and the composition may really crystallise or unmix.", "cell": "Number 2 of 6. One cell's values scatter about the glass's.", "atoms_in_the_cell": {"Bi": 4, "Hf": 3, "O": 66, "Ti": 27}, "structure": {"method": "A learned potential's quench, last relaxed in r²SCAN+rVV10 by our DFT code.", "cubic_cell_side_angstrom": 10.585, "positions_angstrom": {"Bi": [[1.86, 9.09, 0.87], [8.04, 8.12, 7.37], [8.44, 9.67, 0.69], [2.7, 1.42, 8.37]], "Hf": [[1.28, 9.12, 5.99], [4.23, 4.15, 9.93], [2.63, 7.5, 8.56]], "O": [[6.59, 8.24, 0.63], [3.9, 9.99, 1.54], [10.14, 8.0, 1.81], [8.19, 9.38, 3.02], [1.31, 7.31, 7.07], [0.6, 4.63, 7.75], [4.62, 1.95, 9.51], [3.38, 5.14, 3.25], [6.13, 7.47, 8.91], [3.69, 5.78, 8.73], [9.33, 3.86, 2.28], [6.99, 3.39, 1.97], [3.24, 8.87, 5.14], [2.95, 0.42, 3.57], [8.56, 8.72, 5.29], [0.2, 5.26, 10.42], [7.01, 2.58, 10.04], [6.35, 9.25, 6.23], [6.91, 6.38, 6.49], [8.83, 7.79, 9.95], [8.33, 3.95, 6.95], [10.16, 4.57, 5.11], [9.38, 6.45, 6.65], [8.05, 0.07, 8.95], [3.68, 8.35, 10.1], [5.72, 4.37, 8.48], [4.77, 5.09, 6.04], [1.08, 7.57, 9.95], [3.13, 5.27, 0.8], [2.12, 5.53, 5.3], [0.86, 0.39, 1.99], [7.91, 5.54, 9.11], [7.18, 1.2, 4.62], [10.45, 10.24, 10.13], [0.18, 9.68, 4.24], [5.53, 9.59, 3.84], [9.23, 3.39, 9.67], [2.26, 8.01, 2.82], [6.77, 2.0, 7.42], [1.01, 3.02, 0.77], [1.75, 2.9, 3.44], [8.56, 6.37, 3.94], [8.3, 5.98, 1.18], [6.06, 5.47, 3.09], [5.97, 0.1, 0.08], [2.47, 3.46, 9.2], [9.2, 1.4, 1.01], [9.26, 1.36, 6.8], [2.66, 9.45, 7.63], [2.85, 2.98, 6.07], [0.9, 5.24, 2.62], [5.63, 5.53, 0.37], [10.38, 9.58, 7.36], [5.57, 1.29, 2.33], [4.28, 7.57, 7.15], [7.58, 3.82, 4.55], [4.63, 2.85, 4.25], [10.04, 1.9, 4.1], [4.4, 0.62, 6.17], [3.8, 2.89, 1.18], [1.63, 0.64, 5.65], [0.46, 7.32, 4.69], [5.25, 10.06, 8.41], [2.45, 0.74, 10.47], [4.63, 7.63, 2.43], [0.47, 1.78, 8.94]], "Ti": [[5.37, 8.93, 9.96], [9.49, 8.18, 3.76], [3.55, 4.31, 5.07], [8.22, 5.37, 5.62], [4.5, 9.37, 6.61], [0.87, 0.75, 3.87], [5.24, 6.02, 7.52], [8.0, 2.28, 6.06], [8.47, 2.94, 0.76], [7.14, 9.87, 4.54], [7.09, 6.59, 10.4], [1.77, 6.43, 3.63], [7.58, 3.85, 8.66], [4.44, 1.05, 0.89], [6.26, 2.49, 3.44], [4.66, 5.96, 2.02], [0.62, 1.21, 0.39], [10.56, 3.6, 3.63], [10.13, 6.89, 0.27], [0.51, 5.75, 6.38], [6.31, 1.06, 8.97], [2.34, 3.9, 1.82], [9.82, 0.36, 8.37], [7.79, 5.1, 2.72], [3.37, 1.47, 5.04], [3.86, 9.18, 3.31], [0.56, 3.85, 9.39]]}}, "density": {"method": "The volume that VASP's r²SCAN+rVV10 gave after the learned potential's quench.", "known_error": "It was 4% from the measured density (root mean square) in 45 oxide glasses and dense films.", "g_per_cm3": 5.21}, "thermal_conductivity": {"method": "Calculated by the harmonic theory of Allen and Feldman, in r²SCAN+rVV10 without spin, by our plane-wave PAW DFT code. That relaxed the cell's atoms again at its volume, to 0.003 eV/Å, and found its force constants by perturbation theory, at 500 eV and Γ. They were interpolated to 4×4×4 wavevectors, with the long-ranged forces of the Born charges. A mode's diffusivity sums its couplings to the others by the heat flux, and we gave that sum's delta function a Gaussian's standard deviation of 1.2 meV, which is four spacings of the lower half of the modes. The modes have Bose–Einstein statistics, and the structure is frozen at every temperature. Anharmonicity, the long free paths of sound waves, any electrons' heat and a film's interfaces are left out.", "known_error": "It usually reads low, and it failed its check on films. For about 55 bulk oxide glasses at room temperature, it gave a median 0.8 of the measured value, and 0.65 to 1.1 for eight in ten. About a quarter of those were measured as diffusivities, which we multiplied by our own heat capacities. For 19 oxide and nitride films the median was 0.8 too, but that range was 0.5 to 1.6, and it predicted the changes between one laboratory's films no better than assuming none. In–Zn and In–Ga–Zn oxides read 0.45 to 0.75, and no oxide of Hf or Zr could be checked. Other temperatures are nearly unchecked, and the cold values can be much lower still, as Si₃N₄'s was at 100 K.", "at_300_k_w_per_m_k": 1.06, "along_x_y_and_z_at_300_k_w_per_m_k": [1.05, 1.09, 1.02], "by_temperature_w_per_m_k": {"100 K": 0.444, "150 K": 0.674, "200 K": 0.846, "250 K": 0.969, "300 K": 1.06, "400 K": 1.17, "500 K": 1.23, "600 K": 1.27}}, "dielectric_response": {"method": "Perturbation theory in r²SCAN+rVV10 by our DFT code, on a shifted 2×2×2 mesh, with the ions' part from the harmonic modes at Γ. One soft mode can dominate that part in a cell.", "known_error": "These weren't themselves checked against measurements. In 356 oxide cells both constants were a median 2% above those of a method in VASP, whose static constant erred by about 25% against measured oxides. That one was 1.6 to 1.8 times too high for five of nine films with much La or Zr, and only 0.4 to 0.6 of the four highest measured constants, those of Nb₂O₅, SrTa₂O₆, LaLuO₃ and a bismuth borate.", "electronic_dielectric_constant": 5.64, "static_dielectric_constant": 40.2, "mean_born_charges_e": {"Bi": 5.03, "Hf": 5.5, "O": -2.77, "Ti": 5.41}}, "run_times": ["r²SCAN+rVV10 relaxation, perturbation theory with a field and Allen–Feldman sums in our DFT code (100 atoms): 557 s on 16 vCPUs (AMD EPYC)."]}